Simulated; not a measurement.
{"formula": "LaAlO3", "space_group": "R-3c", "property": "the elastic constants, and the bulk, shear and Young's moduli", "method": {"name": "small strains, starting from the crystal as relaxed in r²SCAN+D4", "program": "our DFT code", "run_in": "r²SCAN+D4", "as_run": ["Our DFT code strained the relaxed crystal, in r²SCAN+D4."], "in_general": "The cell is strained slightly along each independent direction, its atoms are relaxed, and the elastic constants are read from the stresses, in the ground state's own method and magnetic order. The moduli are Hill's means for a dense polycrystal at 0 K. They say how a perfect crystal gives at first, and nothing of when it yields or breaks. Our DFT code, VASP or ABINIT gives the forces and stresses, and our own scripts fit the constants to them. Outside our DFT code they also relax the atoms, and they correct VASP's stress for its cutoff."}, "notes": ["Our DFT code strained the relaxed crystal, in r²SCAN+D4."], "values": {"bulk_modulus_in_GPa": 204, "shear_modulus_in_GPa": 111, "Young's_modulus_in_GPa": 283}, "structure": {"cell": {"a": 5.355, "c": 13.079}, "sites": [["La", "6a", 0, 0, 0.25], ["Al", "6b", 0, 0, 0], ["O", "18e", 0.4709, 0, 0.25]], "relaxed_in": "r²SCAN+D4", "starting_structure": "a measured one from the Crystallography Open Database"}, "notes_on_the_results": {"notes": ["Elastic constants in GPa (atoms relaxed under strains of about 1%, x along a and y in the plane of a and b): C₁₁ = 358, C₁₂ = 141, C₁₃ = 106, C₃₃ = 413, C₄₄ = 125, C₁₄ = 53.9.", "A polycrystal, by Hill's mean: bulk modulus 204 GPa, shear modulus 111 GPa, Young's modulus 283 GPa, Poisson's ratio 0.27.", "A scan of these strained cells with the program dftd4 found no sharp step in D4."]}, "run_times": {"this_calculation": ["Our DFT code, r²SCAN+D4 relaxation in a fixed cell for the elastic constants, 4 runs (10 atoms, 6×6×6 k-mesh): from 9 s (5 steps) to 34 s (10 steps) on 16 vCPUs, summing to 65 s.", "Our DFT code, r²SCAN+D4 relaxation in a fixed cell for the elastic constants (10 atoms, 6×6×6 k-mesh, 1 step): 5 s on 4 vCPUs (AMD EPYC).", "dftd4, D4 dispersion coefficients under strain (10 atoms): 2 s on 4 vCPUs (AMD EPYC).", "Together these used 18 vCPU-minutes."]}}